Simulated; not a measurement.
{"formula": "SiC", "space_group": "F-43m", "property": "band gap under pressure", "method": {"name": "r²SCAN, from cells of slightly less and more volume with the shape and atoms relaxed, at 0 K", "program": "dft", "known_error": "In our tests of r²SCAN on nine mostly stiff crystals without moments, the gap's dE/d ln V was on average 1.0 eV from the measured one and its dE/dP 7 meV per GPa, though a soft crystal's error per GPa can be many times that."}, "notes": ["The remaining notes are on the crystal's structure and ground state.", "The gap in r²SCAN is typically 20 to 30% too narrow, by our tests."], "caution": "Some of these results are doubtful; see the notes after them.", "values": {"gap_slope_with_pressure_meV_per_GPa": -2.9, "gap_slope_with_log_volume_eV": 0.67, "least_direct_gap_slope_with_log_volume_eV": -1.28, "hydrostatic_bulk_modulus_GPa": 227}, "measured": ["The measured bulk modulus is 225 GPa (quoted by Jiang et al., Scientific Reports, 2017).", "Crystals usually soften as they warm, so a modulus that is measured at room temperature tends to lie below the true one at 0 K.", "Measured: bulk modulus 225 GPa (zinc blende (3C, beta), quoted earlier experiment).", "Measured: bulk modulus 210 GPa (β (cubic)).", "Measured: bulk modulus 211 GPa (β (3C), 298 K, from elastic constants).", "Measured: pressure slope of the gap -4 meV/GPa (3C, indirect gap, initial slope at zero pressure, corrected for TO(X) phonon shift, optical absorption).", "Measured: pressure slope of the gap -3.4 meV/GPa (3C, indirect gap, linear coefficient, optical absorption)."], "structure": {"cell": {"a": 4.356}, "sites": [["Si", "4a", 0, 0, 0], ["C", "4c", 0.25, 0.25, 0.25]], "relaxed_in": "r²SCAN", "starting_structure": "a measured one from the Crystallography Open Database"}, "ground_state": {"method": "r²SCAN", "program": "dft", "energy_above_hull_meV_per_atom": 0, "band_gap_eV": 1.71, "magnetic_order": "none"}, "notes_on_the_results": {"notes": ["With 2% less and more volume (steps of 0.02 in ln V), and the shape and atoms relaxed, the pressure changes by +4.73 and −4.37 GPa, which is a bulk modulus of 227 GPa.", "The r²SCAN gap changes by −14 meV when squeezed and by +13 meV when stretched, so dE/d ln V is 0.67 eV and dE/dP is −2.9 meV per GPa.", "The least direct gap changes by +25 meV when squeezed and by −26 meV when stretched, so its dE/d ln V is −1.28 eV and its dE/dP is 5.6 meV per GPa.", "A slope of under 1 eV in the volume is within the method's error, so even its sign is unsure.", "The remaining notes are on the crystal's structure and ground state.", "One structure of this formula that might lie lower, SiC (space group R3m, with 98 atoms in its primitive cell), went uncalculated, so the energy above the hull may be too low."]}, "run_times": {"this_property": ["r²SCAN relaxation in a fixed cell, 3 runs (2 atoms, 12×12×12 k-mesh, 1 step): 2 s each on 4 vCPUs, summing to 6 s.", "r²SCAN single point with band energies, 3 runs (2 atoms, 432 k-points, bands at 51 k-points): 1 to 2 s each on 4 vCPUs, summing to 5 s.", "Together these used 44 vCPU-seconds."]}}